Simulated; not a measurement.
{"formula": "Ca3IrIn3Ge2", "space_group": "P-62m", "property": "plasma frequency and Fermi velocity", "method": {"name": "r²SCAN", "program": "The DFT code and BoltzTraP2 26.3.1", "known_error": "In our tests on 28 metals, its plasma frequencies missed the measured ones by 13% in the median and were mostly too high, most of all in the magnets Fe and FeSn, at 1.7 and 2.6 times the measured."}, "notes": ["BoltzTraP2 interpolated the bands from 96 irreducible k-points. The sums over the Fermi surface are at 300 K, without spin–orbit coupling. The plasma frequency is Drude's, unscreened. All electrons are taken to have one mean free path λ, which isn't calculated. Correlations that make electrons heavier are left out."], "structure": {"cell": {"a": 7.333, "c": 4.397}, "sites": [["Ca", "3f", 0.413, 0, 0], ["Ir", "1a", 0, 0, 0], ["In", "3g", 0.7577, 0, 0.5], ["Ge", "2d", "1/3", "2/3", 0.5]], "relaxed_in": "r²SCAN", "starting_structure": "a calculated one from the Alexandria database"}, "values": {"plasma_frequency_eV": 3.42, "rms_fermi_velocity_1e5_m_per_s": 3.93, "resistivity_times_mean_free_path_1e-16_ohm_m2": 19.8, "lowest_plasma_frequency_eV": 3.22, "highest_plasma_frequency_eV": 3.52, "resistivity_times_mean_free_path_along_best_axis_1e-16_ohm_m2": 19.1, "resistivity_times_mean_free_path_along_worst_axis_1e-16_ohm_m2": 20.2}, "ground_state": {"method": "r²SCAN", "program": "dft", "energy_above_hull_meV_per_atom": 34, "magnetic_order": "none"}, "notes_on_the_results": {"notes": ["The plasma frequency is 3.52 eV in the ab plane and 3.22 along c, with a root mean square of 3.42. On their own k-mesh, these sums have 0.66 states per eV and atom at the Fermi level.", "The resistivity times λ is 20.2 × 10⁻¹⁶ Ω m² in the ab plane and 19.1 along c, with a harmonic mean of 19.8."]}, "run_times": {"this_property": ["r²SCAN single point with band energies, 2 runs (9 atoms, 243 k-points): 30 s (bands at 48 k-points) and 42 s (bands at 96 k-points) on 4 vCPUs (AMD EPYC).", "r²SCAN single point with band energies (9 atoms, 243 k-points, bands at 320 k-points): 19 s on 16 vCPUs (AMD EPYC).", "BoltzTraP2, band interpolation and Boltzmann transport, 2 runs (9 atoms, 5 bands): 6 s (96 irreducible k-points) and 7 s (48 irreducible k-points) on 4 vCPUs (AMD EPYC).", "Together these used 11 vCPU-minutes."]}}